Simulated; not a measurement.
{"formula": "TiNbVZn", "space_group": "P4mm", "property": "magnetic ground state among collinear orders", "method": {"name": "r²SCAN", "program": "dft", "known_error": "On metals of V to Ni other than oxides and halides in our tests, it told rightly whether a magnet has a net moment or is an antiferromagnet in 82 of 96, made strong magnets' net moments 14% too large on average, and gave moments to 13 of 22 that have no magnetic order. Its competing phases and elements may have used any of our builds. Put on one zero, their energies agreed within 0.13 meV per atom in nine of ten, but about one magnetic run in fifty ended in another state."}, "notes": ["The moments are spins alone, and a site's is that within a sphere whose radius is about 0.4 of its atom's shortest bond.", "Plain r²SCAN's moments in the antiferromagnetic metals that we tested were about right where the measured ones are large, but 1 to 2 μB too high where those are about 2 μB or less. Plain r²SCAN also gives moments, small or large, to many metals that have no magnetic order."], "caution": "Some of these results are doubtful; see the notes after them.", "structure": {"cell": {"a": 3.245, "c": 5.947}, "sites": [["Ti", "1a", 0, 0, 0], ["Nb", "1a", 0, 0, 0.4832], ["V", "1b", 0.5, 0.5, 0.2486], ["Zn", "1b", 0.5, 0.5, 0.7527]], "relaxed_in": "r²SCAN", "starting_structure": "a calculated one from the Alexandria database"}, "values": {"magnetic_order": "antiferromagnetic", "kind_of_order_is_decided_in_this_method": true, "net_moment_μB_per_formula_unit": 0.0, "site_moments_μB": {"V": [0.99, -0.99]}, "list_of_orders": [{"order": "the ground state's order (spins opposed in all of the V–V pairs at 3.22 Å and all at 6.00 Å)", "energy_meV_per_magnetic_atom": -9.4}, {"order": "spins opposed in all of the V–V pairs at 3.22 Å and none at 6.00 Å", "energy_meV_per_magnetic_atom": -6.3}, {"order": "spins opposed in all of the V–V pairs at 3.22 Å and half at 6.00 Å", "energy_meV_per_magnetic_atom": -3.5}, {"order": "parallel spins (0.4 μB on V)", "energy_meV_per_magnetic_atom": 0}]}, "ground_state": {"method": "r²SCAN", "program": "dft", "energy_above_hull_meV_per_atom": 90}, "notes_on_the_results": {"notes": ["By their coarse meshes of k-points, the list's energies can be several meV off.", "Spins are opposed in all of the V–V pairs at 3.24 Å and in none at 4.59 Å. The spins form alternating (111) layers, 2.1 Å apart.", "This is the lowest state found from nine collinear starts. The list's distances and energies, per V, are from rougher runs with fewer k-points, on the structure relaxed from parallel spins. With the two compared states relaxed and with the full k-points, this state lies 12.9 meV per V below parallel spins. The list leaves out further states, from +1.1 up."]}}